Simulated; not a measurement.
{"formula": "La3CuGa", "space_group": "P2_1/m", "property": "magnetic ground state among collinear orders", "method": {"name": "r²SCAN", "program": "dft", "known_error": "On metals with no moment on V to Ni or in an f shell in our tests, it told rightly whether a magnet has a net moment or is an antiferromagnet in 4 of 7, gave moments to 7 of 18 that have no magnetic order, and made weak magnets' moments several times too large. Its competing phases and elements may have used any of our builds. Put on one zero, their energies agreed within 0.13 meV per atom in nine of ten, but about one magnetic run in fifty ended in another state."}, "notes": ["The moments are spins alone, and a site's is that within a sphere whose radius is about 0.4 of its atom's shortest bond.", "A label such as La3 counts that element's sites, in the structure's order."], "caution": "Some of these results are doubtful; see the notes after them.", "values": {"magnetic_order": "antiferromagnetic", "kind_of_order_is_decided_in_this_method": false, "net_moment_μB_per_formula_unit": 0.0, "site_moments_μB": {"La3": [0.24, -0.24]}, "list_of_orders": [{"order": "the ground state's order (spins opposed in all of the La3–La3 pairs at 5.46 Å)", "energy_meV_per_magnetic_atom": -23}, {"order": "spins opposed in none of the La1–La3 pairs at 3.64 Å, none of the La3–La3 pairs at 5.46 Å, none of the La1–La1 pairs at 5.46 Å and all of the La1–La3 pairs at 7.13 Å", "energy_meV_per_magnetic_atom": -4.5}, {"order": "spins opposed in all of the La1–La1 pairs at 5.46 Å", "energy_meV_per_magnetic_atom": -4.3}, {"order": "parallel spins", "energy_meV_per_magnetic_atom": 0}]}, "structure": {"cell": {"a": 5.456, "b": 5.16, "c": 10.31, "beta": 103.76}, "sites": [["La", "2e", 0.058, 0.25, 0.1538], ["La", "2e", 0.2204, 0.25, 0.5001], ["La", "2e", 0.4199, 0.25, 0.8653], ["Cu", "2e", 0.7597, 0.25, 0.6713], ["Ga", "2e", 0.6223, 0.25, 0.3183]], "relaxed_in": "r²SCAN", "starting_structure": "a calculated one from the Alexandria database"}, "ground_state": {"method": "r²SCAN", "program": "dft", "energy_above_hull_meV_per_atom": 71}, "notes_on_the_results": {"notes": ["By their coarse meshes of k-points, the list's energies can be several meV off.", "The crystal's relaxation began in space group Cmcm with 10 atoms in the primitive cell, and didn't keep that symmetry.", "The magnetic order is undecided, since the lowest states are too close to rank with confidence. One of them has a net moment of 1.3 μB per formula unit, and the values are for another. Spins are parallel out to 5.16 Å, and opposed in all of the La3–La3 pairs at 5.46 Å and in all at 6.44 Å. The spins form (1 0 −2) layers 1.6 to 2.6 Å apart, two up and two down. DFT often gives a metal weak moments that the real one lacks, so this one's may not be real.", "This is the lowest state found from 36 collinear starts. The list's distances and energies, per magnetic atom, are from rougher runs with fewer k-points, on one structure close to the final one. With the two compared states relaxed and with the full k-points, this state lies 2.2 meV per magnetic atom below parallel spins. In the list, the lowest state with parallel spins has a net 0.9 μB per formula unit, and the compared run has 1.3. The list leaves out the state without moments, which lies at +0.1. The atoms that count as magnetic here are 1/3 of the La."]}}